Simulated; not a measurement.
{"formula": "Nb14RhIr", "space_group": "Cmmm", "property": "Bader charges", "method": {"name": "r²SCAN, with Bader's analysis of the density", "program": "our DFT code", "known_error": "In our tests on over 100 crystals, our DFT code's and VASP's mean charges of an element differed by 0.01 e in the median, and by about 0.3 e at most, in perchlorates, where our DFT code's match a calculation with all the electrons."}, "notes": ["Sites are numbered by element in the order of the structure's list, and are given only where an element's atoms differ by 0.05 e or more.", "A Bader charge is not an oxidation state: in a salt it's usually smaller, and in an alloy it also counts how the atoms share the space.", "Our own script averages the atoms' charges, and gives any maximum of the density on a bond between two like atoms of a non-metal or metalloid to those atoms.", "Electrons between the atoms, as in an electride, count as an atom's unless the density has a maximum there.", "The values leave out spin–orbit coupling."], "structure": {"cell": {"a": 6.56, "b": 9.285, "c": 9.146}, "sites": [["Nb", "2a", 0, 0, 0], ["Nb", "2b", 0.5, 0, 0], ["Nb", "4e", 0.25, 0.25, 0], ["Nb", "4f", 0.25, 0.25, 0.5], ["Nb", "8n", 0, 0.2501, 0.2553], ["Nb", "8o", 0.2495, 0, 0.2577], ["Rh", "2c", 0.5, 0, 0.5], ["Ir", "2d", 0, 0, 0.5]], "relaxed_in": "r²SCAN", "starting_structure": "a calculated one from the Alexandria database"}, "values": {"mean_charges_e": {"Nb": 0.23, "Rh": -1.34, "Ir": -1.83}, "charges_of_unlike_sites_e": {"Nb1": 0.01, "Nb2": 0.02, "Nb3": 0.06, "Nb4": 0.61, "Nb5": 0.1, "Nb6": 0.34}, "mean_basin_volumes_Å3": {"Nb": 16.9, "Rh": 19.8, "Ir": 22.5}}, "ground_state": {"method": "r²SCAN", "program": "our DFT code", "energy_above_hull_meV_per_atom": 28, "magnetic_order": "none"}, "run_times": {"this_property": ["Our DFT code, r²SCAN single point with Bader charges (16 atoms, 800 k-points): 34 s on 16 vCPUs (AMD EPYC)."]}}